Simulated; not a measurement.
{"formula": "PtAgTlH6", "space_group": "P312", "property": "refractive index and optical absorption", "method": {"name": "r²SCAN by independent particles, moved to HSE06's gap, without excitons, local fields, phonons or spin–orbit coupling", "program": "dft", "known_error": "In our tests on 54 crystals with direct gaps over 1.2 eV, it missed the refractive index measured below the gap by 3% on average, while Abbe numbers were about a quarter too high, and absorption near the edge was often only half the measured."}, "notes": ["If p, d or f levels of Pt and Tl form a band edge, spin–orbit coupling mixes them, which can shrink the spread between polarisations.", "The onsets share the error of HSE06's gap. In our tests on nine compounds of Pd, Pt or Ir without moments, none an oxide, fluoride or chloride, HSE06 missed the measured gap by 0.3 eV on average, either way.", "Coordinates of k are in the reciprocal axes of the conventional cell.", "The remaining notes are on the crystal's structure and ground state.", "With spin–orbit coupling a gap in r²SCAN is usually too narrow, so it needn't be nearer the real one than the gap without."], "caution": "Some of these results are doubtful; see the notes after them.", "structure": {"cell": {"a": 5.02, "c": 5.339}, "sites": [["Pt", "1a", 0, 0, 0], ["Ag", "1c", "1/3", "2/3", 0], ["Tl", "1f", "2/3", "1/3", 0.5], ["H", "6l", 0.0062, 0.2703, 0.8185]], "relaxed_in": "r²SCAN", "starting_structure": "a calculated one from the Alexandria database"}, "values": {"refractive_index_at_long_wavelengths": 2.45, "electronic_permittivity": 5.99, "refractive_index_at_589_nm": 2.64, "refractive_index_at_589_nm_by_polarisation": {"across c": 2.68, "along c": 2.55}, "birefringence_at_long_wavelengths": 0.09, "birefringence_at_589_nm": 0.132, "abbe_number": null, "onset_of_direct_absorption_at_1_per_μm_eV": 3.09, "onset_above_band_gap_eV": 1.59, "onset_of_direct_absorption_at_10_per_μm_eV": 3.35, "direct_absorption_at_589_nm_per_μm": 0, "efficiency_of_an_ideal_solar_cell_0.5_μm_thick_by_direct_absorption_percent": 1.4}, "ground_state": {"method": "r²SCAN", "program": "dft", "energy_above_hull_meV_per_atom": 47, "magnetic_order": "none"}, "notes_on_the_results": {"notes": ["Every transition is moved up by 0.72 eV, which makes the least direct gap 3.09 eV, as in HSE06. The band gap in HSE06 is 1.50 eV, and without phonons nothing is absorbed between the two.", "The transition across r²SCAN's least direct gap, at a point near k = (0.34, 0.33, 0.43), is allowed: its Kane energy 2|p|²/m is 2.48 eV, as a mean over polarisations (3.7 across c and 0.00 along c).", "Some polarisation reaches 1 per μm at 3.09 eV, and at 3.37 eV all of them do, a spread of 0.28 eV. By axis, it is first reached at 3.09 eV across c and 3.37 eV along c.", "Up to 10 eV, the mean ε₂, smoothed by 0.1 eV, has a peak of 12 at 4.1 eV.", "The mean index rises by 0.1811 from 656 to 486 nm, for an Abbe number of 9.1, which doesn't count, since with phonons the crystal would absorb some of that light across its indirect gap.", "Sunlight (AM1.5G) offers 28.9 mA/cm² above the band gap of 1.50 eV, of which a film 500 nm thick on a mirror, with no reflection at its front, absorbs 1.4 by direct transitions. With only the radiative loss of a perfect absorber with that gap, a film's efficiency would be 1.4%. With so indirect a gap a real film also absorbs with a phonon's help, as silicon does, and could be far more efficient.", "Spin–orbit coupling, which is left out, narrows the least direct gap by 0.15 eV, and may move the onsets by as much.", "The remaining notes are on the crystal's structure and ground state.", "Without spin–orbit coupling, a narrow gap in r²SCAN of a compound of Sb, Te, Hg or Tl can be too wide as well as too narrow."]}, "run_times": {"this_property": ["HSE06 single point with band energies (9 atoms, 135 k-points, bands at 4 k-points): 35 s on 16 vCPUs (Intel Xeon).", "r²SCAN single point with independent-particle optics (9 atoms, 150 k-points, 75-point k-mesh for the optics, 60 bands, k·p interpolation between the k-points): 29 s on 4 vCPUs (Intel Xeon).", "r²SCAN single point with independent-particle optics (9 atoms, 150 k-points, 1 k-point for the optics, 19 empty bands): 11 s on 4 vCPUs (Intel Xeon).", "Together these used 12 vCPU-minutes."]}}